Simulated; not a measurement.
{"formula": "La6SiAs2Te3", "space_group": "C2/m", "property": "orbital make-up of the electronic states", "method": {"name": "r²SCAN+rVV10, with Löwdin's projections of the states", "program": "our DFT code", "known_error": "In our tests on 61 crystals, our DFT code and VASP agreed within 0.05 eV on a centre and 1 point on a share nine times in ten, but another choice of orbitals often changes a share by 10 to 60% of itself, and typically moves a centre by 0.1 eV, or by 0.3 for an early metal's d and 0.7 for a metal's p."}, "notes": ["Our DFT code projects the states on free atoms' orbitals, made orthogonal by Löwdin's method, and our own script averages over energy, so counts and shares are approximate.", "A shell's centre is the mean energy of the middle 80% of its filled states, over all its element's atoms, and its marks are the means around their 10% and 90% points. Its count includes its share of the bonds, so a formally empty shell has one too.", "Densities of states are of both spins, and are converged to about 5%, except beside narrow peaks and in dips. Those at the Fermi level are averaged over about 0.1 eV, so beside a steep edge they take in its tail.", "The rest of the states lies in shells that aren't named, such as most elements' outer s, or in no orbital, as between the atoms. Most metals' empty p shells aren't projected on, so their neighbours' counts and shares take in part of that weight.", "The d shell of La is wide enough to take in part of the neighbours' states, so its weight in the filled states and at the Fermi level can be too high.", "The f shell of La is empty in the free atom, so its count is mixed in from other states, and its weight in the filled states and at the Fermi level depends much on the projection.", "These states are calculated without spin–orbit coupling, which would split Te 5p."], "values": {"filled_shells": {"La 5d": {"electrons_per_atom": 2.0, "centre_eV": null, "lower_mark_eV": null, "upper_mark_eV": -0.6}, "La 4f": {"electrons_per_atom": 0.2, "centre_eV": -2.11, "lower_mark_eV": -4.9, "upper_mark_eV": -0.4}, "Si 3p": {"electrons_per_atom": 3.0, "centre_eV": -1.33, "lower_mark_eV": -2.0, "upper_mark_eV": -1.1}, "As 4s": {"electrons_per_atom": 1.5, "centre_eV": -10.51, "lower_mark_eV": -10.6, "upper_mark_eV": -10.4}, "As 4p": {"electrons_per_atom": 3.8, "centre_eV": -2.52, "lower_mark_eV": -3.4, "upper_mark_eV": -2.1}, "Te 5s": {"electrons_per_atom": 1.6, "centre_eV": -11.82, "lower_mark_eV": -12.0, "upper_mark_eV": -11.6}, "Te 5p": {"electrons_per_atom": 4.4, "centre_eV": -3.55, "lower_mark_eV": -4.3, "upper_mark_eV": -2.5}}, "states_at_the_fermi_level_per_eV_per_atom": 0.39, "mean_states_per_eV_per_atom_in_ranges_from_the_fermi_level": {"−1.5 to 0 eV": 0.4, "−0.3 to 0 eV": 0.31, "0 to 0.3 eV": 0.43, "0 to 1.5 eV": 0.78}, "shares_at_the_fermi_level_percent": {"La 5d": 77, "La 4f": 10, "Te 5p": 4, "As 4p": 3, "Si 3p": 3, "the rest": 4}, "states_at_the_fermi_level_per_eV_per_atom_of_its_element": {"La 5d": 0.6, "La 4f": 0.077, "Si 3p": 0.12, "As 4s": 0.002, "As 4p": 0.059, "Te 5s": 0.002, "Te 5p": 0.068}}, "structure": {"cell": {"a": 19.635, "b": 4.443, "c": 9.032, "beta": 104.65}, "sites": [["La", "4i", 0.1594, 0, 0.0955], ["La", "4i", 0.172, 0, 0.5692], ["La", "4i", 0.4952, 0, 0.7664], ["Si", "2a", 0, 0, 0], ["As", "4i", 0.3326, 0, 0.665], ["Te", "2c", 0, 0, 0.5], ["Te", "4i", 0.3323, 0, 0.1672]], "relaxed_in": "r²SCAN+rVV10", "starting_structure": "a calculated one from the Alexandria database"}, "ground_state": {"method": "r²SCAN+rVV10", "program": "our DFT code", "energy_above_hull_meV_per_atom": 1, "magnetic_order": "none"}, "notes_on_the_results": {"notes": ["Part of La 5d lies far down, among the s bands, which pull its lower mark down to −7.9 eV, and can pull its centre too, which comes out at −2.74 eV, so neither is given as a value.", "Energies are from the Fermi level, and states are counted down to −12 eV, or −17 for La 5d, Si 3p, As 4s, As 4p, Te 5s and Te 5p. A shell may have gaps between its marks, so its centre is a mean and needn't be a level. Weight in a distant band can pull a mark far out, and the centre too.", "Within 1.5 eV of the Fermi level the density of states, per eV and atom and averaged over about 0.1 eV, is highest (2.02) at the upper end of that range. Within 1.5 eV of the Fermi level it is lowest (0.076) at −0.80 eV."]}, "run_times": {"this_property": ["Our DFT code, r²SCAN+rVV10 single point with density of states (12 atoms, 256 k-points, 1,800-point k-mesh for the density of states): 2.3 min on 16 vCPUs (AMD EPYC)."]}}